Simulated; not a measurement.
{"formula": "CsOsO3N", "space_group": "Pnma", "property": "relaxed structure and formation energy", "method": {"name": "r²SCAN", "program": "dft", "known_error": "On oxides and halides in our tests, it missed measured formation enthalpies by 0.07 eV per atom and volumes by 1% on average. Its competing phases and elements may have used one too. Put on one zero, their energies agreed within 0.13 meV per atom in nine of ten, but about one magnetic run in fifty ended in another state."}, "notes": ["A learned potential took the relaxation's first steps, and DFT finished it. No distortion of lower symmetry was looked for, except any that an order of spins or orbitals brings, so the crystal may be unstable against one.", "The values with spin–orbit coupling rest on a further run, with no atom moved. All the others leave it out.", "The hull is built from a list of measured and predicted phases of these elements, in the same method. Most of those were relaxed by a learned potential and then loosely by DFT, which in a few left the potential's cell as it was.", "In our tests the cohesive energies of 22 transition metals missed by 0.4 eV per atom on average, and a compound carries its elements' errors in proportion.", "A label such as O1 counts that element's sites, in the structure's order.", "The formation energy is relative to bcc Cs, hcp Os, O₂ molecules and N₂ molecules.", "Our list of phases has no other structure of this formula, so none was compared.", "The gap in r²SCAN is typically 20 to 30% too narrow, by our tests."], "values": {"formation_energy_eV_per_atom": -1.076, "energy_above_hull_meV_per_atom": 112, "cohesive_energy_eV_per_atom": 4.76, "band_gap_eV": 3.33, "gap_is_direct": false, "least_direct_gap_eV": 3.41, "density_g_per_cm3": 5.16, "volume_Å3_per_atom": 20.64, "magnetic_order": "none", "formation_energy_with_spin_orbit_eV_per_atom": -1.073, "band_gap_with_spin_orbit_eV": 3.29, "least_direct_gap_with_spin_orbit_eV": 3.35, "dimensions_of_bonding": 3, "is_polar": false, "nearest_neighbours_Å": {"Os–N": 1.68, "Os–O": 1.74, "Cs–O": 3.12}, "neighbours": {"Cs": "8 O at 3.12 to 3.34 Å and 2 N at 3.34 and 3.46 Å [2 more N at 3.79 Å]", "Os": "1 N at 1.68 Å and 3 O at 1.74 Å [OsNO₃ tetrahedron]", "O1": "1 Os at 1.74 Å and 2 Cs at 3.13 and 3.26 Å", "O2": "1 Os at 1.74 Å and 3 Cs (1 at 3.12, 1 at 3.20 and 1 at 3.34 Å)", "N": "1 Os at 1.68 Å and 2 Cs at 3.34 and 3.46 Å"}, "lowest_mixture_of_other_formulas": [{"formula": "Cs2OsO4", "space_group": "Pnma", "share_of_atoms": 0.438, "formation_energy_eV_per_atom": -1.543, "structure_is_from": "our own calculations"}, {"formula": "CsOs2O6", "space_group": "Fd-3m", "share_of_atoms": 0.375, "formation_energy_eV_per_atom": -1.361, "structure_is_from": "the Materials Project"}, {"formula": "N2", "space_group": "Pa-3", "share_of_atoms": 0.167, "formation_energy_eV_per_atom": -0.016, "structure_is_from": "the Materials Project"}, {"formula": "Os", "share_of_atoms": 0.021}], "energy_above_that_mixture_meV_per_atom": 112}, "measured": ["Measured at an unlisted temperature: a = 8.409 Å, b = 7.242 Å and c = 8.089 Å (Pastuszak et al., Acta Crystallographica B 38, 1427, 1982; COD 2107120). The relaxed volume is 0.5% larger. In the measured cell, the relaxed fractional coordinates put every atom within 0.08 Å of its measured place.", "Measured: volume 20.53 Å³/atom (diffraction)."], "structure": {"cell": {"a": 8.431, "b": 7.274, "c": 8.076}, "sites": [["Cs", "4c", 0.1343, 0.25, 0.1568], ["Os", "4c", 0.1219, 0.25, 0.6601], ["O", "4c", 0.4655, 0.25, 0.9807], ["O", "8d", 0.12, 0.0537, 0.7837], ["N", "4c", 0.2918, 0.25, 0.5519]], "relaxed_in": "r²SCAN", "before_relaxation": {"source": "a measured one from the Crystallography Open Database", "space_group": "Pnma", "cell": {"a": 8.409, "b": 7.242, "c": 8.089}, "sites": [["Cs", "4c", 0.1309, 0.25, 0.1514], ["Os", "4c", 0.12, 0.25, 0.6564], ["O", "4c", 0.458, 0.25, 0.977], ["O", "8d", 0.122, 0.054, 0.78], ["N", "4c", 0.287, 0.25, 0.544]]}}, "notes_on_the_results": {"notes": ["No moments survive from a start with parallel spins.", "The band gap is indirect, from Γ to the zone-boundary point k = (0, 0.5, 0). The least direct gap lies at Γ. Here k is in the reciprocal axes of the conventional cell."]}, "run_times": {"relaxation_and_ground_state": ["r²SCAN single point, 2 runs (24 atoms): 15 s (3×3×3 k-mesh) and 31 s (24 k-points, spin-polarised) on 4 vCPUs (AMD EPYC).", "r²SCAN single point (24 atoms, 96 k-points): 11 s on 16 vCPUs (AMD EPYC).", "r²SCAN relaxation (24 atoms, 24 k-points, 6 steps): 16 s on 16 vCPUs (AMD EPYC).", "r²SCAN single point with band energies, 2 runs (24 atoms, 24 k-points): 13 s (bands at 28 k-points) and 14 s (bands at 60 k-points) on 16 vCPUs (AMD EPYC).", "r²SCAN+SOC single point with band energies (24 atoms, 3×3×3 k-mesh, bands at 14 k-points): 24 s on 16 vCPUs (AMD EPYC).", "Together these used 24 vCPU-minutes."]}}